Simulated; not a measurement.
{"material": "amorphous SiO₂/largely crystalline HfO₂ with an oxide layer of 75% La and 25% P", "family": "dipole layers between amorphous silica and largely crystalline hafnia", "design": {"dopant": "La", "codopant": "P", "share": 25}, "added_cations_1e14_per_cm2": {"La": 5.44, "P": 1.81}, "method": "Learned potentials made this structure. NEP89 quenched the two films, and PET-MAD relaxed them, and then, with every mass set to 25 u, melted the middle of the stack at 5000 K, held it at 3200 K for 4.5 ps, cooled it to 1400 K in 9 ps and then to 100 K, and relaxed it. r²SCAN at 500 eV (PAW, Γ point, dipole correction) then relaxed it for up to 12 steps, towards 0.12 eV/Å. Atoms tagged 0 stayed where the potentials put them, and those tagged 2 moved as one body. The undoped stacks' and crystalline oxides' values were calculated beforehand in the DFT code, with the same PAW files. A threshold shift is the vacuum step of a blank, which is the same stack with a layer of HfO₂, less this stack's. In trials with P alone, no chain of bonds joined the silica to the hafnia in 3 of 16 cells. The shift of such a cell is that of two separate faces with the oxide between them, and not of a bonded gate stack.", "check_against_measurements": "This method missed its check: for six elements, differences between mean shifts were 0.32 V off, where 0.25 was allowed and predicting no change gives 0.44. That supports a large change's direction, and not its size. The other quantities are unchecked. No measured shift was compared for P.", "limits": "There is no silicon channel, gate metal or fixed charge, and the layer was put at the interface by hand. The potentials have no explicit long-range electrostatics. PET-MAD's energies favour large dipoles more than r²SCAN's do, so it probably exaggerates differences between layers. The slab's free faces can set its gap. The melt's height is fixed by an assumed volume for each oxide, which the added thickness mostly repeats.", "note": "This is one small glass. Its step scatters from glass to glass by 0.6 to 1.2 V, depending on the layer, so only the mean of many is a prediction. A state's shares are as the DFT code divides it among the atoms, and another division would give other shares.", "zero_of_the_shifts": "The blank only adds HfO₂ to HfO₂, which should shift nothing, yet its vacuum step lies 0.26 ± 0.05 V from that of the stack with no layer, for an unknown cause. So the zero of these shifts is unsure by about that much, and those from the blank were mostly more negative than the measured ones.", "threshold_shift_of_all_cells_V": {"mean": -0.515, "standard_error": 0.074, "cells": 128, "mean_from_the_stack_with_no_layer": -0.25}, "r2SCAN": {"vacuum_step_hafnia_less_silica_eV": -1.608, "slab_gap_eV": 3.768, "highest_filled_state_shares": {"O": 0.94, "Si": 0.03, "Hf": 0.0, "La": 0.03, "P": 0.0}, "lowest_empty_state_shares": {"O": 0.41, "Si": 0.0, "Hf": 0.52, "La": 0.07, "P": 0.0}, "threshold_shift_V": -0.01, "largest_force_left_eV_per_angstrom": 0.652, "dopants": {"La": {"effective_coordination_number": 6.09, "oxygen_bond_angstrom": 2.434, "share_of_its_oxygens_on_Si": 0.44, "share_of_its_oxygens_on_Hf": 0.59}, "P": {"effective_coordination_number": 3.9, "oxygen_bond_angstrom": 1.533, "share_of_its_oxygens_on_Si": 0.12, "share_of_its_oxygens_on_Hf": 0.25}}, "Si_O_Si_bridges": 41, "oxygens_on_one_Si": 14, "O_O_bonds": 0}, "structure_from_the_learned_potentials": {"cell_angstrom": [10.5, 10.5, 30.0], "elements": "O O O O O O Si Si O Si Si O Si Si O O O Si O O O O O Si O Si O O O O O O Si O O Si Si Si O Si O O O O Si O O O Si O O Si Si Si O Si O O O Si O Si O O O Si O O O Si O O O Hf O Hf O O Hf O O O O O Hf Hf O O O O O O Hf O Hf O O O O Hf O O O O O O Hf Hf Hf Hf O O Hf O O O Hf Hf O O O Hf O O O Hf Hf Hf O Hf O O O Hf Hf O O Hf O O O O O Hf O O O La O O P La O O P O La La O O O O O La La O", "tags": "0100101101011100000011111000011001011101100101010000111000100011111111112112211222121222121121121111222111121211222221222121222221211211121121111111111111111111111111", "positions_angstrom": [[6.141, 8.973, 7.548], [6.749, 3.874, 17.317], [9.391, 1.949, 9.307], [10.166, 5.298, 6.501], [0.602, 7.666, 10.122], [6.963, 2.756, 8.66], [8.362, 3.189, 9.387], [0.401, 10.451, 14.631], [1.742, 6.793, 5.729], [4.204, 8.67, 10.779], [8.683, 5.002, 7.108], [8.965, 0.438, 11.382], [7.912, 5.123, 17.21], [5.415, 10.303, 16.35], [5.403, 3.307, 6.702], [3.148, 7.397, 7.906], [1.824, 9.548, 8.231], [3.17, 6.574, 6.502], [3.683, 3.306, 8.68], [4.172, 9.455, 9.297], [5.098, 9.346, 11.936], [9.452, 10.253, 13.961], [9.48, 5.92, 11.374], [3.363, 3.524, 10.248], [4.697, 7.128, 10.483], [0.199, 6.823, 6.252], [8.494, 9.266, 6.824], [4.538, 7.1, 5.773], [6.724, 8.22, 5.252], [2.894, 2.083, 10.934], [0.258, 2.615, 12.243], [7.877, 6.436, 6.886], [0.592, 8.653, 8.818], [1.988, 4.249, 10.873], [10.077, 9.801, 9.301], [9.046, 0.42, 9.773], [2.132, 8.411, 12.967], [5.907, 9.114, 13.347], [7.638, 0.006, 9.062], [8.175, 4.99, 11.65], [5.334, 9.802, 14.774], [3.407, 5.007, 6.753], [8.854, 4.558, 8.681], [2.73, 8.699, 11.473], [5.357, 8.448, 6.191], [8.229, 4.485, 13.202], [4.016, 9.436, 6.533], [2.608, 3.168, 13.241], [8.147, 7.855, 6.042], [7.968, 3.675, 6.422], [6.979, 1.038, 6.714], [7.304, 10.127, 7.535], [1.753, 2.906, 11.833], [5.401, 5.692, 10.225], [7.236, 9.924, 12.984], [4.506, 4.257, 7.669], [0.11, 7.644, 7.654], [5.345, 5.358, 8.582], [0.984, 7.204, 12.667], [3.329, 9.028, 7.981], [9.567, 7.525, 5.274], [6.842, 2.643, 7.05], [8.19, 3.538, 10.927], [9.274, 8.432, 11.977], [3.096, 7.731, 14.035], [8.757, 9.848, 12.564], [4.574, 4.427, 10.871], [0.577, 9.948, 16.17], [6.84, 5.714, 11.003], [10.326, 7.294, 11.499], [1.373, 9.719, 13.544], [0.554, 1.574, 14.843], [10.316, 3.58, 24.746], [9.842, 3.059, 14.037], [4.633, 5.413, 14.766], [10.314, 10.27, 23.22], [5.065, 9.152, 22.933], [8.385, 8.112, 18.928], [5.043, 6.762, 20.607], [5.064, 6.43, 22.734], [5.065, 3.9, 22.924], [6.813, 3.581, 24.743], [5.01, 5.32, 19.197], [8.564, 9.155, 22.928], [5.065, 1.425, 20.697], [6.815, 5.019, 23.214], [10.317, 6.386, 24.686], [10.312, 1.137, 24.697], [6.854, 5.325, 21.089], [1.564, 9.15, 22.929], [10.31, 5.382, 20.972], [3.234, 7.871, 20.721], [1.564, 7.678, 24.317], [3.333, 10.5, 21.056], [3.403, 3.984, 19.533], [8.566, 3.905, 22.932], [10.269, 0.08, 21.006], [6.454, 9.29, 17.087], [3.187, 0.966, 14.505], [6.765, 9.278, 19.196], [5.072, 1.179, 22.736], [8.565, 6.433, 22.731], [3.312, 8.826, 24.748], [6.941, 0.006, 20.991], [3.239, 5.279, 21.116], [3.301, 3.171, 15.569], [6.652, 3.999, 19.563], [1.565, 2.431, 24.322], [8.553, 6.816, 20.526], [5.064, 7.679, 24.32], [6.786, 7.837, 20.816], [6.802, 2.546, 20.975], [10.317, 5.017, 23.214], [3.315, 6.384, 24.69], [1.569, 6.427, 22.732], [10.313, 8.828, 24.745], [3.315, 10.264, 23.219], [7.729, 2.034, 17.115], [6.814, 6.387, 24.689], [6.815, 8.828, 24.746], [8.566, 1.185, 22.737], [1.503, 1.339, 20.596], [1.567, 3.898, 22.928], [9.204, 4.227, 16.883], [3.316, 3.578, 24.745], [3.316, 5.016, 23.215], [8.564, 7.683, 24.316], [5.066, 2.433, 24.318], [3.317, 1.136, 24.689], [8.591, 1.362, 20.558], [1.561, 1.178, 22.739], [1.974, 5.682, 18.934], [5.117, 0.13, 19.202], [6.815, 10.27, 23.221], [1.527, 6.766, 20.76], [1.779, 0.15, 18.936], [2.723, 6.331, 16.624], [8.565, 2.432, 24.323], [8.297, 2.354, 15.27], [10.383, 2.513, 20.525], [6.819, 1.138, 24.697], [5.009, 2.815, 19.158], [8.291, 0.383, 18.605], [3.493, 9.41, 19.259], [1.928, 2.901, 18.649], [10.429, 7.842, 20.417], [6.102, 7.6, 13.771], [10.38, 4.145, 18.864], [5.05, 8.063, 18.98], [4.98, 2.559, 13.703], [1.752, 6.704, 17.702], [6.372, 4.134, 14.637], [0.268, 6.687, 17.442], [3.911, 10.039, 17.005], [3.589, 2.39, 14.258], [7.242, 6.125, 16.199], [2.361, 5.477, 14.328], [10.265, 9.217, 18.348], [2.073, 8.071, 18.351], [3.232, 2.537, 20.925], [8.104, 5.517, 18.841], [8.316, 2.816, 19.011], [0.376, 4.467, 14.657], [5.127, 7.341, 15.798], [2.274, 1.277, 16.718], [5.974, 1.316, 16.558]]}, "structure_after_r2SCAN": {"cell_angstrom": [10.5, 10.5, 30.0], "elements": "O O O O O O Si Si O Si Si O Si Si O O O Si O O O O O Si O Si O O O O O O Si O O Si Si Si O Si O O O O Si O O O Si O O Si Si Si O Si O O O Si O Si O O O Si O O O Si O O O Hf O Hf O O Hf O O O O O Hf Hf O O O O O O Hf O Hf O O O O Hf O O O O O O Hf Hf Hf Hf O O Hf O O O Hf Hf O O O Hf O O O Hf Hf Hf O Hf O O O Hf Hf O O Hf O O O O O Hf O O O La O O P La O O P O La La O O O O O La La O", "tags": "0100101101011100000011111000011001011101100101010000111000100011111111112112211222121222121121121111222111121211222221222121222221211211121121111111111111111111111111", "positions_angstrom": [[6.141, 8.973, 7.548], [6.913, 3.83, 16.942], [9.391, 1.949, 9.307], [10.166, 5.298, 6.501], [0.542, 7.636, 10.1], [6.963, 2.756, 8.66], [8.357, 3.192, 9.397], [0.44, 10.513, 14.446], [1.742, 6.793, 5.729], [4.201, 8.648, 10.721], [8.683, 5.002, 7.108], [9.11, 0.492, 11.358], [7.953, 5.161, 16.751], [5.457, 10.476, 15.98], [5.403, 3.307, 6.702], [3.148, 7.397, 7.906], [1.824, 9.548, 8.231], [3.17, 6.574, 6.502], [3.683, 3.306, 8.68], [4.172, 9.455, 9.297], [5.101, 9.45, 11.765], [9.455, 10.246, 13.919], [9.424, 5.909, 11.421], [3.23, 3.567, 10.197], [4.686, 7.102, 10.485], [0.199, 6.823, 6.252], [8.494, 9.266, 6.824], [4.538, 7.1, 5.773], [6.724, 8.22, 5.252], [2.512, 2.141, 10.69], [0.074, 2.933, 12.276], [7.877, 6.436, 6.886], [0.592, 8.653, 8.818], [1.913, 4.405, 10.842], [10.077, 9.801, 9.301], [9.06, 0.425, 9.756], [2.103, 8.454, 12.838], [5.988, 9.211, 13.088], [7.638, 0.006, 9.062], [8.136, 4.956, 11.706], [5.354, 9.81, 14.503], [3.407, 5.007, 6.753], [8.854, 4.558, 8.681], [2.706, 8.674, 11.347], [5.357, 8.448, 6.191], [8.205, 4.449, 13.266], [4.016, 9.436, 6.533], [2.558, 3.077, 12.984], [8.147, 7.855, 6.042], [7.968, 3.675, 6.422], [6.979, 1.038, 6.714], [7.304, 10.127, 7.535], [1.514, 3.017, 11.688], [5.369, 5.656, 10.234], [7.25, 10.136, 12.806], [4.506, 4.257, 7.669], [0.11, 7.644, 7.654], [5.345, 5.358, 8.582], [0.947, 7.237, 12.618], [3.329, 9.028, 7.981], [9.567, 7.525, 5.274], [6.842, 2.643, 7.05], [8.148, 3.529, 10.935], [9.209, 8.442, 11.931], [3.124, 7.807, 13.866], [8.785, 9.898, 12.497], [4.46, 4.431, 10.859], [0.779, 9.983, 15.936], [6.785, 5.648, 11.046], [10.257, 7.298, 11.477], [1.335, 9.796, 13.291], [0.631, 1.62, 14.674], [10.516, 3.648, 24.313], [9.904, 3.292, 14.239], [4.76, 5.454, 14.307], [10.514, 10.338, 22.787], [5.265, 9.22, 22.5], [8.542, 8.098, 18.508], [5.249, 6.818, 20.168], [5.264, 6.498, 22.301], [5.265, 3.968, 22.491], [7.013, 3.649, 24.31], [5.204, 5.365, 18.778], [8.764, 9.223, 22.495], [5.25, 1.496, 20.289], [7.014, 5.087, 22.781], [10.517, 6.454, 24.253], [10.512, 1.205, 24.264], [7.07, 5.371, 20.651], [1.764, 9.218, 22.496], [10.508, 5.416, 20.474], [3.45, 7.912, 20.293], [1.764, 7.746, 23.884], [3.542, 10.567, 20.643], [3.59, 4.042, 19.12], [8.766, 3.973, 22.498], [10.498, 0.162, 20.605], [6.794, 9.896, 16.76], [3.24, 0.89, 14.148], [6.994, 9.339, 18.89], [5.272, 1.247, 22.303], [8.765, 6.5, 22.298], [3.512, 8.894, 24.315], [7.121, 0.057, 20.62], [3.44, 5.34, 20.691], [3.666, 3.121, 15.118], [6.852, 4.034, 19.124], [1.765, 2.499, 23.889], [8.754, 6.822, 20.089], [5.264, 7.747, 23.887], [6.989, 7.88, 20.441], [7.018, 2.599, 20.544], [10.517, 5.085, 22.781], [3.515, 6.451, 24.256], [1.769, 6.495, 22.298], [10.513, 8.895, 24.312], [3.514, 10.332, 22.786], [7.61, 1.686, 16.926], [7.014, 6.455, 24.256], [7.015, 8.896, 24.313], [8.766, 1.253, 22.304], [1.7, 1.423, 20.165], [1.766, 3.966, 22.494], [9.269, 4.504, 16.153], [3.516, 3.646, 24.312], [3.516, 5.084, 22.782], [8.764, 7.75, 23.883], [5.266, 2.501, 23.886], [3.517, 1.204, 24.256], [8.826, 1.449, 20.16], [1.761, 1.246, 22.306], [2.142, 5.668, 18.515], [5.335, 0.2, 18.816], [7.015, 10.338, 22.788], [1.718, 6.802, 20.312], [1.983, 0.184, 18.562], [2.878, 6.316, 16.225], [8.765, 2.5, 23.89], [8.511, 2.093, 15.349], [10.574, 2.593, 20.015], [7.019, 1.206, 24.264], [5.196, 2.856, 18.741], [8.567, 0.342, 18.385], [3.698, 9.455, 18.85], [2.115, 2.942, 18.239], [10.607, 7.89, 20.06], [6.273, 7.703, 13.446], [10.536, 4.19, 18.264], [5.305, 8.138, 18.531], [4.989, 2.426, 13.074], [1.93, 6.715, 17.301], [6.205, 3.832, 14.506], [0.439, 6.732, 17.088], [4.058, 10.02, 16.71], [3.671, 2.285, 13.791], [7.103, 6.213, 15.963], [2.52, 5.46, 13.878], [10.471, 9.232, 18.023], [2.29, 8.06, 17.978], [3.422, 2.616, 20.521], [8.312, 5.484, 18.372], [8.482, 2.79, 18.517], [0.855, 4.322, 14.783], [5.182, 7.376, 15.409], [2.45, 1.356, 16.368], [5.745, 1.574, 16.036]]}, "run_times": ["melt and quench of 2 cells with the learned potential PET-MAD, 64 runs (166 atoms): 2,518 to 6,995 s each on 4 vCPUs (AMD EPYC, Intel Xeon).", "r²SCAN relaxation, 128 runs (166 atoms): 120 to 967 s each on 16 vCPUs (AMD EPYC, Intel Xeon).", "HSE06 single point, 4 runs (166 atoms): 465 to 1,938 s each on 16 vCPUs (AMD EPYC, Intel Xeon)."]}